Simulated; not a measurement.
{"formula": "TiSi2", "space_group": "Fddd", "property": "relaxed structure and ground state", "method": {"name": "vdW-DF2", "program": "VASP 6.6.1", "in_general": "The crystal is relaxed with density functional theory in VASP, a plane-wave PAW code, using vdW-DF2, a nonlocal van der Waals functional, with spin. DFT starts from a learned potential's guess (PET-MAD or PET-OMat) where that lies near the starting structure, and from the starting structure too where the guess goes far. A few collinear magnetic orders are tried wherever a moment survives, and the relaxation keeps the starting symmetry unless such an order lowers it. All this is at 0 K, for perfectly ordered crystals, without zero-point energy, spin–orbit coupling or a Hubbard U. VASP gives the energies, forces and stresses, and our own optimiser moves the atoms and the cell, with the stress corrected for the finite cutoff."}, "structure": {"origin_choice": 2, "cell": {"a": 4.913, "b": 8.512, "c": 8.662}, "sites": [["Ti", "8a", 0.125, 0.125, 0.125], ["Si", "16f", 0.125, 0.462, 0.125]], "relaxed_in": "vdW-DF2", "starting_structure": "a measured one from the Crystallography Open Database", "before_relaxation": {"space_group": "Fddd", "origin_choice": 2, "cell": {"a": 4.8, "b": 8.268, "c": 8.552}, "sites": [["Ti", "8a", 0.125, 0.125, 0.125], ["Si", "16f", 0.125, 0.4617, 0.125]]}}, "values": {"volume_Å3_per_atom": 15.09, "density_g_per_cm3": 3.82, "formation_energy_eV_per_atom": -0.149, "band_gap_eV": 0.0, "magnetic_order": "none"}, "measured": ["Measured at an unlisted temperature: a = 4.800 Å, b = 8.268 Å and c = 8.552 Å (Materials Research Society Symposia Proceedings 646 N4.3.1, 2001; COD 1532210). The relaxed volume is 6.7% larger. In the measured cell, the relaxed fractional coordinates put every atom within 0.01 Å of its measured place."], "notes_on_the_results": {"notes": ["Relaxed TiSi₂: space group Fddd, 6 atoms in the primitive cell, 15.09 Å³ per atom, 3.82 g/cm³", "Neighbours: Ti has 10 Si (4 at 2.60, 4 at 2.82 and 2 at 2.87 Å) and 4 Ti at 3.28 Å. Si has 5 Si (2 at 2.57, 1 at 2.77 and 2 at 2.87 Å) and 5 Ti (2 at 2.60, 2 at 2.82 and 1 at 2.87 Å).", "Formation energy: −0.149 eV per atom, from hcp Ti (space group P6_3/mmc) and Si (space group Fd-3m).", "Magnetism: no moments. No lower state came from starting with parallel spins.", "Band gap (vdW-DF2): none, so it is a metal. The density of states at the Fermi level, averaged over about 0.1 eV, is 0.43 per eV per atom."]}, "run_times": {"this_calculation": ["VASP, vdW-DF2 single point, 4 runs (6 atoms): from 22 s (45 k-points, spin-polarised, light settings) to 54 s (256 k-points, spin-polarised, light settings) on 16 vCPUs, summing to 2.6 min.", "The learned potential PET-OMat, finite-difference Hessian to precondition DFT's relaxation, 2 runs (6 atoms): 9 s each on 4 vCPUs (AMD EPYC).", "VASP, vdW-DF2 relaxation, 2 runs (6 atoms): 1.8 min (6×6×6 k-mesh, 4 steps) and 2.2 min (8×8×8 k-mesh, 3 steps) on 16 vCPUs.", "VASP, vdW-DF2 single point with band energies (6 atoms, 8×8×8 k-mesh, bands at 223 k-points): 92 s on 16 vCPUs (AMD EPYC).", "Together these used 2.2 vCPU-hours."]}}